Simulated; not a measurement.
{"material": "amorphous Ti₅₀Zr₃₆Si₁₄ oxide", "nominal_atomic_percent": {"O": 66.67, "Si": 4.67, "Ti": 16.67, "Zr": 12.0}, "how_its_cells_were_made": "The learned potential PET-MAD-S 1.6 cooled 6 melts of about 100 atoms (starting temperature 3500 to 4000 K) at 77 to 87 K/ps, with its pressure corrected to DFT's, to 45% of their starting temperature, and then to 300 K in a few ps. VASP, in r²SCAN+rVV10 without spin, then relaxed each glass's atoms and volume at 0 K. Springs kept the hot anions from pairing. So fast a quench leaves more disorder than a real glass has, and the composition may really crystallise or unmix.", "cell": "Number 2 of 6. One cell's values scatter about the glass's.", "atoms_in_the_cell": {"O": 68, "Si": 5, "Ti": 17, "Zr": 12}, "structure": {"method": "A learned potential's quench, last relaxed in r²SCAN+rVV10 by our DFT code.", "cubic_cell_side_angstrom": 10.709, "positions_angstrom": {"O": [[8.08, 6.01, 8.91], [5.67, 7.1, 10.6], [9.93, 10.05, 0.45], [9.24, 3.88, 7.26], [5.0, 4.19, 7.76], [5.4, 0.57, 6.07], [7.6, 8.98, 10.29], [5.27, 1.76, 8.82], [6.6, 1.97, 2.36], [0.93, 8.35, 2.46], [7.08, 9.76, 7.67], [6.0, 3.11, 5.22], [1.12, 4.04, 8.37], [3.19, 9.81, 4.21], [5.82, 4.47, 3.11], [0.4, 1.67, 10.71], [2.9, 2.01, 7.7], [2.39, 3.04, 10.43], [9.33, 10.01, 6.16], [7.05, 5.2, 6.48], [4.71, 7.32, 3.29], [2.48, 0.07, 9.79], [5.5, 6.82, 7.82], [4.11, 1.67, 3.4], [8.7, 1.08, 9.69], [3.85, 8.68, 0.45], [6.79, 8.03, 1.81], [2.06, 5.35, 6.46], [0.77, 3.78, 4.78], [7.72, 1.57, 7.36], [4.62, 5.02, 0.72], [9.49, 3.49, 9.76], [9.07, 1.51, 1.65], [2.78, 7.68, 9.07], [4.2, 7.98, 5.89], [0.52, 4.3, 1.27], [7.9, 5.29, 1.1], [1.61, 2.11, 2.45], [3.01, 4.3, 3.16], [0.24, 1.68, 7.49], [0.42, 0.05, 3.7], [6.54, 3.73, 10.01], [3.36, 5.27, 9.33], [4.73, 5.59, 5.45], [8.12, 0.86, 4.13], [8.71, 8.9, 3.46], [0.14, 8.11, 5.2], [9.29, 5.52, 5.25], [5.07, 9.84, 2.28], [3.48, 3.19, 5.55], [3.45, 10.04, 7.33], [6.23, 0.22, 0.41], [2.51, 10.6, 1.86], [2.46, 6.92, 4.27], [0.62, 5.75, 10.06], [6.26, 9.29, 4.93], [8.59, 3.34, 3.49], [10.65, 6.61, 7.24], [9.64, 7.51, 0.66], [8.26, 7.58, 6.85], [7.23, 6.45, 3.74], [0.91, 9.56, 7.53], [1.94, 1.04, 5.55], [4.15, 1.86, 0.66], [0.38, 5.72, 3.17], [9.55, 8.58, 8.88], [2.55, 6.77, 1.23], [5.31, 9.42, 9.3]], "Si": [[8.14, 1.91, 2.91], [5.51, 5.49, 6.93], [9.68, 0.94, 0.29], [9.24, 8.76, 10.46], [4.0, 6.87, 4.72]], "Ti": [[8.04, 4.63, 10.14], [1.78, 0.44, 7.27], [5.77, 9.09, 0.6], [7.05, 8.24, 3.6], [5.19, 0.96, 1.91], [3.48, 9.39, 9.13], [2.28, 1.27, 0.52], [3.84, 6.6, 10.56], [10.49, 9.1, 3.7], [0.66, 3.74, 10.21], [1.29, 3.9, 2.99], [9.3, 2.33, 8.07], [8.87, 5.8, 7.0], [4.39, 9.73, 5.61], [4.47, 3.39, 3.96], [10.09, 8.67, 7.04], [2.1, 0.74, 3.61]], "Zr": [[7.52, 0.08, 5.84], [0.5, 6.48, 1.31], [1.66, 6.05, 8.35], [0.67, 6.09, 5.12], [4.84, 2.33, 6.85], [4.46, 3.56, 9.94], [6.19, 5.98, 1.77], [3.05, 8.58, 2.41], [7.4, 4.53, 4.52], [6.75, 0.44, 9.11], [1.65, 3.24, 6.54], [7.06, 7.88, 8.51]]}}, "density": {"method": "The volume that VASP's r²SCAN+rVV10 gave after the learned potential's quench.", "known_error": "It was 4% from the measured density (root mean square) in 45 oxide glasses and dense films.", "g_per_cm3": 4.24}, "thermal_conductivity": {"method": "Calculated by the harmonic theory of Allen and Feldman, in r²SCAN+rVV10 without spin, by our plane-wave PAW DFT code. That relaxed the cell's atoms again at its volume, to 0.003 eV/Å, and found its force constants by perturbation theory, at 500 eV and Γ. They were interpolated to 4×4×4 wavevectors, with the long-ranged forces of the Born charges. A mode's diffusivity sums its couplings to the others by the heat flux, and we gave that sum's delta function a Gaussian's standard deviation of 1.2 meV, which is four spacings of the lower half of the modes. The modes have Bose–Einstein statistics, and the structure is frozen at every temperature. Anharmonicity, the long free paths of sound waves, any electrons' heat and a film's interfaces are left out.", "known_error": "It usually reads low, and it failed its check on films. For about 55 bulk oxide glasses at room temperature, it gave a median 0.8 of the measured value, and 0.65 to 1.1 for eight in ten. About a quarter of those were measured as diffusivities, which we multiplied by our own heat capacities. For 19 oxide and nitride films the median was 0.8 too, but that range was 0.5 to 1.6, and it predicted the changes between one laboratory's films no better than assuming none. In–Zn and In–Ga–Zn oxides read 0.45 to 0.75, and no oxide of Hf or Zr could be checked. Other temperatures are nearly unchecked, and the cold values can be much lower still, as Si₃N₄'s was at 100 K.", "at_300_k_w_per_m_k": 1.03, "along_x_y_and_z_at_300_k_w_per_m_k": [0.958, 1.07, 1.07], "by_temperature_w_per_m_k": {"100 K": 0.467, "150 K": 0.681, "200 K": 0.838, "250 K": 0.952, "300 K": 1.03, "400 K": 1.14, "500 K": 1.2, "600 K": 1.24}}, "dielectric_response": {"method": "Perturbation theory in r²SCAN+rVV10 by our DFT code, on a shifted 2×2×2 mesh, with the ions' part from the harmonic modes at Γ. One soft mode can dominate that part in a cell.", "known_error": "These weren't themselves checked against measurements. In 356 oxide cells both constants were a median 2% above those of a method in VASP, whose static constant erred by about 25% against measured oxides. That one was 1.6 to 1.8 times too high for five of nine films with much La or Zr, and only 0.4 to 0.6 of the four highest measured constants, those of Nb₂O₅, SrTa₂O₆, LaLuO₃ and a bismuth borate.", "electronic_dielectric_constant": 4.65, "static_dielectric_constant": 20.6, "mean_born_charges_e": {"O": -2.47, "Si": 3.83, "Ti": 5.03, "Zr": 5.3}}, "run_times": ["r²SCAN+rVV10 relaxation, perturbation theory with a field and Allen–Feldman sums in our DFT code (102 atoms): 580 s on 16 vCPUs (AMD EPYC)."]}